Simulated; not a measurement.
{"formula": "AgGaGeS4", "space_group": "I-4", "property": "point defect", "of": {"defect": "Ga on Ge's site"}, "method": {"name": "HSE06 supercell at one k-point, with the atoms held where r²SCAN left them after a search in PBEsol, and corrected for its size", "program": "VASP 6.6.1, with our DFT code for the band gap and the permittivities, and pydefect 0.10.1 for the correction", "known_error": "This sort of defect wasn't checked systematically, but donors' levels deeper than 0.1 eV were 0.3 eV from measured ones on average, and anion vacancies' 0.5 eV; it binds localised holes less deeply than our study in r²SCAN, by up to 2 eV in the widest gaps."}, "notes": ["Charges from +3 to −1 were calculated, in a supercell of 56 atoms whose images lie 11.5 Å apart. There, at one mean-value k-point, away from Γ, VASP relaxed 16 defect structures with PBEsol, and then, with r²SCAN, the best at each charge that the defect held. A relaxation stops, often at its first step in the second functional, once it is predicted to gain under 4 meV more in the first or 8 meV in the second, and that gain is counted. One that runs out of steps may have up to 50 meV left. The size correction (after Kumagai and Oba) uses a static permittivity of 8.4 to 8.8 by axis.", "This Ga has no valence electron left to give once the defect's charge is −1, so at +1 the further holes are on the host's atoms. Only the nearest neighbours are listed, so longer bonds may be left out.", "The remaining notes are on the crystal's structure and ground state.", "r²SCAN puts Cu's and Ag's filled d levels too high, so such a compound's gap is typically 0.6 to 1.1 eV too narrow, and can close."], "caution": "Some of these results are doubtful; see the notes after them.", "structure": {"cell": {"a": 5.737, "c": 9.675}, "sites": [["Ag", "2a", 0, 0, 0], ["Ga", "2b", 0, 0, 0.5], ["Ge", "2c", 0, 0.5, 0.25], ["S", "8g", 0.2187, 0.2435, 0.3646]], "relaxed_in": "r²SCAN", "starting_structure": "a calculated one from the Alexandria database"}, "values": {"host_band_gap_eV": 3.07, "stable_charges": [1, 0, -1], "further_charges_may_be_stable": true, "transition_levels": [{"charges": "+1/0", "above_valence_band_eV": 0.07, "below_conduction_band_eV": 3.0}, {"charges": "0/-1", "above_valence_band_eV": 0.43, "below_conduction_band_eV": 2.65}]}, "ground_state": {"method": "r²SCAN", "program": "our DFT code", "energy_above_hull_meV_per_atom": 0, "magnetic_order": "none"}, "notes_on_the_results": {"notes": ["VASP then ran HSE06 on four of the defect's structures and on the perfect cell, with the atoms held. Those are the states that were stable in r²SCAN or might become so, and the hybrid hasn't tested any other charge. The valence-band top is the perfect cell's highest level, moved by r²SCAN's step from its k-point to the true top, and the gap of 3.1 eV is HSE06's by our DFT code.", "As the Fermi level rises through the gap, the defect's charge goes from +1 to 0, then −1. (+1/0) lies 0.07 eV above the valence-band top and 3.00 eV below the conduction-band bottom. (0/−1) lies 0.43 eV above the valence-band top and 2.65 eV below the conduction-band bottom.", "Counting from the valence-band top, the study from r²SCAN's energies, in the same gap, has (0/−1) at 0.63 eV. That study's energy at a charge of 0 isn't plain r²SCAN's, whose self-interaction tends to spread a carrier. The trapped hole's energy is taken from its orbital, as calculated in the same structure without that carrier.", "At a charge of −1, it has 4 S at 2.28 Å, where Ge had 4 S at 2.23 Å. At a charge of 0, with one unpaired electron and 65% of the atoms' spin on two S and one Ag, it has 4 S at 2.26 to 2.33 Å, where Ge had 4 S at 2.23 Å. At a charge of +1, it has 4 S at 2.19 to 2.50 Å, where Ge had 4 S at 2.23 Å, and lies 0.5 Å off the site, and one S atom has moved 1.1 Å off its site, and two S have formed a bond of 2.14 Å.", "With self-interaction taken out, the study in r²SCAN traps a hole 0.63 eV from the valence-band top, at a charge of 0. Methods can differ by half an eV or more on such a carrier, even on one structure.", "No starting structure put a second hole into the first one's distortion, so a state with two may lie lower than any here, which would deepen its level or add one.", "The level (+1/0) lies so near the valence-band top that the charge +1 may not be stable. HSE06 often makes so wide a gap too narrow, by a few tenths of an eV or, in the widest, by over 2 eV, so levels may lie further from one edge or both than is given, and one just inside the true gap may be missed.", "The remaining notes are on the crystal's structure and ground state.", "Learned potentials relaxed some other structures of this formula and put them higher, and DFT didn't calculate them, so one may still be lower."]}, "run_times": {"this_property": ["Our DFT code, r²SCAN single point (7 atoms, 4×4×4 k-mesh): 5 s on 4 vCPUs (AMD EPYC).", "Our DFT code, HSE06 single point with band energies (7 atoms, 4×4×4 k-mesh, bands at 3 k-points): 47 s on 16 vCPUs (AMD EPYC).", "Our DFT code, r²SCAN single point with band energies (7 atoms, 5×5×5 k-mesh, bands at 4 k-points): 8 s on 4 vCPUs (AMD EPYC).", "Our DFT code, r²SCAN DFPT Γ-point phonons, permittivity and Born charges with their ground state (7 atoms, 5×5×5 k-mesh, further k-points of its own for the field's response): 24 s on 16 vCPUs (AMD EPYC).", "pydefect, finite-size charge corrections, 23 runs: 2 to 5 s each on 4 vCPUs (Intel Xeon), summing to 59 s.", "Its runs, timed or not, include those on the perfect crystal, and the semilocal search for the defect's structures."]}}